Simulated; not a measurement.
{"formula": "Al2SiTe", "space_group": "I-42d", "property": "point defect", "of": {"defect": "Mn on Al's site"}, "method": {"name": "r²SCAN+rVV10 supercell at one k-point, searched from several starting structures in PBEsol, corrected for its size, and set against HSE06's band edges", "program": "VASP 6.6.1, with our DFT code for the band edges and the permittivity, and pydefect 0.10.1 for the correction", "known_error": "Twenty-nine levels of Ti to Cu, nearly all in tetrahedral semiconductors, were 0.2 eV from measured ones on average, but both in gaps of over 3.5 eV were 0.8 too high; formation energies were 0.5 eV off for Schottky and Frenkel pairs, nearly all in halides, and a like calculation of neutral oxygen vacancies was 0.8 eV off."}, "notes": ["Charges from +4 to −4 were calculated, in a supercell of 48 atoms whose images lie 11.1 Å apart. There, at one mean-value k-point, away from Γ, VASP relaxed 51 defect structures with PBEsol, and then, with r²SCAN+rVV10, the best at each charge that the defect held. A relaxation stops, often at its first step in the second functional, once it is predicted to gain under 4 meV more in the first or 8 meV in the second, and that gain is counted. One that runs out of steps may have up to 50 meV left. The size correction (after Kumagai and Oba) uses a static permittivity of 11.5 to 12.1 by axis.", "The remaining notes are on the crystal's structure and ground state.", "The gap in r²SCAN+rVV10 is typically 20 to 30% too narrow, by our tests.", "With spin–orbit coupling a gap in r²SCAN+rVV10 is usually too narrow, so it needn't be nearer the real one than the gap without."], "caution": "Some of these results are doubtful; see the notes after them.", "values": {"host_band_gap_eV": 1.58, "stable_charges": [0, -1], "further_charges_may_be_stable": true, "transition_levels": [{"charges": "0/-1", "above_valence_band_eV": 0.78, "below_conduction_band_eV": 0.8}], "formation_energy_with_fermi_level_at_valence_band_top_eV": {"+1": 1.97, "0": 1.84, "-1": 2.62}, "formation_energy_with_fermi_level_in_mid_gap_eV": 1.83, "growth_for_these_energies": {"favours_the_defect": "most", "chemical_potentials_from_elements_at_0_K_eV": {"Mn": -1.04, "Al": 0.0}, "in_equilibrium_with": ["the phases into which the crystal would decompose, in its place", "elemental Al", "elemental Si", "solid Mn₃Al₉Si from the Materials Project"]}, "unpaired_electrons": {"0": 4, "-1": 5}, "capture_of_a_carrier": {"charge_before": 0, "captures": "electron", "zero_phonon_line_eV": 0.8, "relaxation_energy_eV": 0.2, "mean_phonon_energy_meV": 33, "huang_rhys_factor": 6.1, "classical_barrier_to_nonradiative_capture_eV": 0.45, "emission_peak_if_radiative_eV": 0.6, "emission_width_at_300_K_eV": 0.26}}, "structure": {"cell": {"a": 5.941, "c": 11.883}, "sites": [["Al", "8d", 0.2047, 0.25, 0.125], ["Si", "4a", 0, 0, 0], ["Te", "4b", 0, 0, 0.5]], "relaxed_in": "r²SCAN+rVV10", "starting_structure": "a calculated one from the Alexandria database"}, "ground_state": {"method": "r²SCAN+rVV10", "program": "our DFT code", "energy_above_hull_meV_per_atom": 41, "magnetic_order": "none"}, "notes_on_the_results": {"notes": ["Aligned by the mean electrostatic potential, HSE06's valence-band top lies 0.24 eV below r²SCAN+rVV10's, and its conduction-band bottom 0.11 eV above r²SCAN+rVV10's, whose gap is 1.22 eV with the supercell's settings. These values leave out spin–orbit coupling, which narrows the ground state's gap by 0.12 eV. Unless it is said below, a deep level stays put while those edges move, so its depth changes by that edge's shift.", "No positive state was found to be stable in the gap (though the crossing (+1/0) lies only 0.13 eV inside the valence band).", "At a charge of 0, with four unpaired electrons and 93% of the atoms' spin on one Mn, it has 2 Si at 2.45 Å and 2 Te at 2.72 Å, where Al had 2 Si at 2.43 Å and 2 Te at 2.74 Å. At a charge of −1, with five unpaired electrons and 96% of the atoms' spin on one Mn, it has 2 Si at 2.46 Å and 2 Te at 2.75 Å, where Al had 2 Si at 2.43 Å and 2 Te at 2.74 Å.", "These energies put the crystal 41 meV per atom above its competing phases of other formulas, so it is taken as level with them, which narrows the chemical potentials' range or fixes them.", "At a charge of 0 the defect can capture an electron from the conduction-band bottom, which frees 0.80 eV. The atoms then move, by 2.1 amu^½ Å in mass-weighted distance, and give 0.20 eV to phonons, so the emission peaks at 0.60 eV. Of that relaxation, 0.04 eV is the correction for the cell's size, mostly for the ions' polarisation beyond it. The motion and its forces are only those within the cell. By the forces that set off that motion, the phonons' mean energy is 33 meV, and so the Huang–Rhys factor is 6.1. That makes the band 0.19 eV wide at half its height in the cold, and 0.26 eV at 300 K. The two states' parabolas cross 0.45 eV up, which is the classical barrier to capture without light. Any error in HSE06's gap passes into these energies. Stiff modes rule the phonons' mean energy, so the Huang–Rhys factor is a lower bound. This isn't the light of a transition within Mn's own d or f shells, which wasn't calculated. In our tests in GaN, this method's emission peaks were 0.15 to 0.9 eV too low.", "Where Mn has a partly filled d or f shell, its levels are less sure, since r²SCAN misplaces such a shell. At a charge of +1 the defect misses being stable only because an empty level with a wide orbital is taken to move with the valence-band top. If that level is really the defect's own, the defect may turn positive in the gap after all.", "These numbers aren't settled, and are only for information. With the Fermi level at the valence-band top, the formation energy came out at 5.42 eV at a charge of +4.", "With the Fermi level at the valence-band top, the formation energy is 5.75 eV at a charge of −2, 8.07 eV at −3 and 11.26 eV at −4. By these runs those charges are never stable, and in a larger cell the defect may not keep them.", "At a charge of +1, where it isn't stable, the last carriers may be the band's own, which only so small a cell holds near the defect. Only the nearest neighbours are listed, so longer bonds may be left out."]}, "run_times": {"this_property": ["Our DFT code, r²SCAN single point, 2 runs (8 atoms): 4 s (75 k-points) and 9 s (200 k-points) on 4 vCPUs.", "Our DFT code, r²SCAN single point with band energies, 3 runs (8 atoms, 75 k-points): from 5 s (bands at 6 k-points) to 8 s (bands at 22 k-points) on 4 vCPUs, summing to 20 s.", "Our DFT code, HSE06 single point with band energies (8 atoms, 75 k-points, bands at 3 k-points): 58 s on 16 vCPUs (AMD EPYC).", "Our DFT code, r²SCAN single point with band energies (8 atoms, 5×5×5 k-mesh, bands at 4 k-points): 7 s on 4 vCPUs (AMD EPYC).", "Our DFT code, r²SCAN DFPT Γ-point phonons, permittivity and Born charges with their ground state (8 atoms, 147 k-points, 8×8×8 k-mesh for the density and further k-points of its own for the field's response): 28 s on 16 vCPUs (AMD EPYC).", "pydefect, finite-size charge corrections, 59 runs: 2 to 3 s each on 4 vCPUs, summing to 2.2 min.", "Its runs, timed or not, include those on the perfect crystal, and any on an element, but not those behind its hull of competing phases."]}}